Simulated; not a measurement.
{"formula": "La3Ni4Ga2", "space_group": "C2/m", "property": "surface energy and work function", "of": {"face": "(0 0 1)", "termination": "La, with Ni at 0.17 Å beneath it as cut"}, "method": {"name": "r²SCAN on a slab", "program": "dft", "known_error": "In our r²SCAN tests, work functions were 0.2 eV too low on average and up to 0.7 (37 faces of 16 crystals), and five elements' mean surface energies within 21% of measurement; compounds' are untested."}, "notes": ["The slab has no spin, so any moment that Ni would take up at the face is left out.", "The surface stress is rough: in our test on one face of a metal, it went from 0.8 to 1.9 N/m with the mesh and the thickness.", "The slab is bare and stoichiometric. A learned potential (PET-OMat) chose its cut and starting positions, from which r²SCAN relaxed it. A reconstruction may have been missed, and no other thickness was tried."], "structure": {"cell": {"a": 10.274, "b": 4.228, "c": 8.187, "beta": 98.42}, "sites": [["La", "2a", 0, 0, 0], ["La", "4i", 0.3766, 0, 0.6194], ["Ni", "4i", 0.085, 0, 0.6408], ["Ni", "4i", 0.2561, 0, 0.912], ["Ga", "4i", 0.3239, 0, 0.2103]], "relaxed_in": "r²SCAN", "starting_structure": "a calculated one from the Materials Project", "slab": {"atoms": 18, "thickness_A": 16.2, "surface_cell": {"a": 4.23, "b": 5.55, "gamma": 112.4}}}, "values": {"surface_energy_J_per_m2": 0.9, "work_function_eV": 2.27, "tensile_surface_stress_averaged_over_directions_N_per_m": 1.2, "outer_atoms_move_out_from_slab_middle_A": {"La": 0.08}}, "ground_state": {"method": "r²SCAN", "program": "dft", "energy_above_hull_meV_per_atom": 18, "magnetic_order": "none"}, "notes_on_the_results": {"notes": ["The cut breaks 18.4 La–Ni (3.07 Å), 13.8 La–La (3.42 to 3.68 Å), 9.2 La–Ga (3.31 Å) and 4.6 Ni–Ni (2.68 Å) bonds per nm², for the two new faces together."]}, "run_times": {"this_property": ["The learned potential PET-OMat, first guess at the structure, which DFT may not use (9 atoms): 7 s on 4 vCPUs (Intel Xeon).", "The learned potential PET-OMat, screening and relaxations of candidate slabs, 3 runs (at most 112 atoms): from 28 s (1 face) to 4.3 min (15 faces) on 16 vCPUs (AMD EPYC), summing to 5.5 min.", "r²SCAN relaxation in a fixed cell, 4 runs (cell with vacuum): from 19 s (18 atoms, 81 k-points, 5 steps) to 2.8 min (54 atoms, 27 k-points, 6 steps) on 16 vCPUs, summing to 5.2 min.", "r²SCAN single point, 8 runs: from 16 s (9 atoms, 1,521 k-points) to 79 s (54 atoms, 52 k-points, cell with vacuum) on 16 vCPUs, summing to 6.4 min.", "Together these used 4.6 vCPU-hours.", "These runs were for 4 cuts of its faces together."]}}